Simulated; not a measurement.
{"formula": "ScPdZn", "space_group": "P-62m", "property": "Bader charges", "method": {"name": "r²SCAN, with Bader's analysis of the density", "program": "our DFT code", "known_error": "In our tests on over 100 crystals, our DFT code's and VASP's mean charges of an element differed by 0.01 e in the median, and by about 0.3 e at most, in perchlorates, where our DFT code's match a calculation with all the electrons."}, "notes": ["Sites are numbered by element in the order of the structure's list, and are given only where an element's atoms differ by 0.05 e or more.", "A Bader charge is not an oxidation state: in a salt it's usually smaller, and in an alloy it also counts how the atoms share the space.", "Our own script averages the atoms' charges, and gives any maximum of the density on a bond between two like atoms of a non-metal or metalloid to those atoms.", "Electrons between the atoms, as in an electride, count as an atom's unless the density has a maximum there."], "structure": {"cell": {"a": 7.182, "c": 3.451}, "sites": [["Sc", "3f", 0.3978, 0, 0], ["Pd", "1a", 0, 0, 0], ["Pd", "2d", "1/3", "2/3", 0.5], ["Zn", "3g", 0.7316, 0, 0.5]], "relaxed_in": "r²SCAN", "starting_structure": "a calculated one from the Alexandria database"}, "values": {"mean_charges_e": {"Sc": 1.6, "Pd": -1.41, "Zn": -0.19}, "charges_of_unlike_sites_e": {"Pd1": -1.11, "Pd2": -1.56}, "mean_basin_volumes_Å3": {"Sc": 11.3, "Pd": 23.3, "Zn": 16.8}}, "ground_state": {"method": "r²SCAN", "program": "our DFT code", "energy_above_hull_meV_per_atom": 30, "magnetic_order": "none"}, "notes_on_the_results": {"notes": ["The remaining notes are on the crystal's structure and ground state.", "The crystal lies 30 meV per atom above another structure of this formula, one from the Materials Project in space group Cmcm."]}, "run_times": {"this_property": ["Our DFT code, r²SCAN single point with Bader charges (9 atoms, 735 k-points): 37 s on 4 vCPUs (Intel Xeon)."]}}